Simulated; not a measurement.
{"formula": "Tl5FeCl8", "space_group": "F-43m", "property": "band gap", "method": {"name": "HSE06, without phonons or spin–orbit coupling, but for the values that name the coupling", "program": "dft", "known_error": "In our tests on 44 magnetic insulators of 3d metals, HSE06 missed the measured gap, mostly an edge of absorption, by 0.7 eV on average, and was usually too wide."}, "notes": ["Whether the gap is direct is judged in the zone of the magnetic cell, which is twice as large as the crystal's primitive cell and folds its bands.", "That is with the moments along c, and is only an estimate, since a magnet's band edges may be other states in the two methods.", "The remaining notes are on the crystal's structure and ground state.", "r²SCAN+U+rVV10 can choose the wrong magnetic order, or give one to a crystal that really has none."], "structure": {"cell": {"a": 12.46}, "sites": [["Tl", "4a", 0, 0, 0], ["Tl", "16e", 0.6225, 0.6225, 0.6225], ["Fe", "4c", 0.25, 0.25, 0.25], ["Cl", "16e", 0.3523, 0.3523, 0.3523], ["Cl", "16e", 0.8595, 0.8595, 0.8595]], "relaxed_in": "r²SCAN+U+rVV10 (U = 2.5 eV on Fe)", "starting_structure": "a calculated one from the Alexandria database"}, "values": {"band_gap_eV": 2.23, "gap_type": "indirect, but nearly direct", "least_direct_gap_eV": 2.25, "band_gap_with_spin_orbit_eV": 2.22, "sizes_of_the_largest_moments_within_atomic_spheres_μB": {"Fe": 3.92, "Cl": 0.14}}, "ground_state": {"method": "r²SCAN+U+rVV10", "program": "dft", "energy_above_hull_meV_per_atom": 87, "band_gap_eV": 1.66, "band_gap_with_spin_orbit_eV": 1.64, "magnetic_order": "antiferromagnetic"}, "notes_on_the_results": {"notes": ["The gap with spin–orbit coupling is HSE06's, less the 0.01 eV that the coupling takes from the gap in r²SCAN+U+rVV10 on this structure.", "The remaining notes are on the crystal's structure and ground state.", "The spins lie 8.8 Å or more apart and hardly couple, so they would be paramagnetic at all but the lowest temperatures."]}, "run_times": {"this_property": ["HSE06 single point with band energies (28 atoms, 8 k-points, bands at 5 k-points, spin-polarised): 2.0 min on 32 vCPUs (Intel Xeon)."]}}